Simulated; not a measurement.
{"material": "amorphous Ge₃₇In₁₃Se₅₀", "family": "selector and phase-change alloys", "design": {"base": "Se", "second": "Ge", "second_percent": 37, "third": "In", "third_percent": 13, "fourth": null, "fourth_percent": 0}, "nominal_atomic_percent": {"Ge": 37.0, "In": 13.0, "Se": 50.0}, "method": "One cell of this glass, which learned potentials quenched from the melt and DFT then relaxed. One cell's values scatter about the glass's. The melts were cooled under a load, which was chosen to bring six trial glasses near their measured densities. So fast a quench leaves more disorder than a real glass has, and the composition may really crystallise or unmix. VASP then calculated the cells in r²SCAN+rVV10 at one k-point, without spin. A cell counts as relaxed if no force is over 0.15 eV/Å. A learned potential proposes how the ions follow a strain or a field, and directions in which it slides are pinned. That can leave one cell's modulus a fifth too high. The moduli are Voigt's averages, an upper bound. Neighbours are counted within 0.4 Å of the sum of their covalent radii but not across four-membered rings, and their means are over the atoms. The mean bond length averages each kind of bond's median. The formation energy is from the elements' crystals and molecules, whose runs had their own cutoff and k-meshes, with no correction. The electrons' responses are plain r²SCAN's. The spectrum is of independent electrons on a finer mesh, with the empty bands raised by HSE06's shift. Tauc's line is fitted where α is 100,000 to 400,000 per cm. The index is at 1550 nm, from that spectrum alone. The index leaves out the defects' absorption, below the Tauc gap or under 0.25 eV in r²SCAN. A nearly gapless cell's index can be a fifth from the others'.", "check_against_measurements": {"summary": "Against measurements on chalcogenide films and glasses, this method's mean error, and its root-mean-square error in a change, were: density 3% low and 4% (32 cases, and 1 with no value); Young's modulus 14% low and 20% (32 cases); index 7% high and 11% (18 cases); dielectric constant κ 4% high and 24% (8 cases, and 2 with no value); Tauc gap 22% low and 29% (27 cases). Over amorphous materials of all sorts, they were 1% high and 2% for 50 bond lengths, and 1% high and 13% for 53 coordination numbers. Between like materials the Tauc gap did no better than predicting no change. There were too few cases to judge dielectric constant κ. No formation energy or thermal conductivity was compared.", "properties": {"density": {"bar": "met", "least_change_taken_as_resolved": "10%"}, "Young's modulus": {"bar": "missed, with an error in a change of 20%, against a bar of 13% and 44% for predicting no change", "least_change_taken_as_resolved": "22%"}, "refractive index": {"bar": "missed, with an error in a change of 11%, against a bar of 3.5% and 22% for predicting no change", "least_change_taken_as_resolved": "13%"}, "mean bond length": {"bar": "missed, with an error in a change of 2.7% among films, against a bar of 2% and 22% for predicting no change", "least_change_taken_as_resolved": "4%"}, "mean coordination number": {"bar": "missed, with an error in a change of 13% (15% among films), against a bar of 10% and 69% for predicting no change", "least_change_taken_as_resolved": "17%"}}, "failed": {"Tauc gap, between like materials": "an error in a change of 29%, against a bar of 9% and 24% for predicting no change"}}, "atoms_in_the_cell": {"Ge": 38, "In": 14, "Se": 51}, "density_g_per_cm3": 4.94, "youngs_modulus_gpa": 29.844, "mean_coordination": 3.049, "mean_bond_length_angstrom": 2.554, "formation_energy_ev_per_atom": -0.221, "bulk_modulus_gpa": 23.618, "shear_modulus_gpa": 11.573, "failures": [], "structure_from_the_learned_potential": {"cubic_cell_side_angstrom": 14.081, "positions_angstrom": {"Ge": [[13.37, 6.343, 7.55], [11.61, 3.859, 12.778], [9.886, 7.069, 5.6], [7.191, 8.213, 10.492], [0.024, 3.955, 7.644], [1.931, 0.543, 10.384], [6.406, 6.33, 0.597], [12.15, 0.194, 0.031], [0.905, 2.964, 9.98], [7.08, 10.549, 7.46], [3.773, 8.745, 0.386], [13.992, 9.922, 2.907], [10.117, 2.441, 3.414], [0.412, 12.579, 10.903], [1.159, 12.057, 7.241], [14.037, 9.196, 11.986], [0.322, 12.424, 3.403], [7.649, 11.376, 0.87], [3.178, 7.043, 2.133], [3.645, 3.334, 7.187], [1.562, 8.182, 3.722], [5.693, 12.474, 3.521], [9.063, 4.029, 13.267], [7.034, 12.983, 7.262], [3.055, 5.681, 4.927], [0.708, 3.487, 13.945], [3.546, 11.459, 4.393], [11.248, 12.476, 12.587], [12.484, 7.273, 5.394], [12.286, 1.403, 4.313], [4.774, 13.689, 7.88], [10.505, 10.014, 12.899], [2.768, 11.97, 13.355], [2.622, 4.801, 1.129], [8.337, 7.72, 7.561], [14.031, 0.007, 1.616], [13.421, 9.379, 9.512], [7.511, 13.431, 4.929]], "In": [[6.258, 8.82, 13.006], [8.733, 1.549, 10.195], [3.436, 0.845, 2.186], [3.914, 8.601, 8.139], [7.944, 11.735, 10.993], [10.527, 10.098, 3.797], [6.928, 4.622, 10.528], [3.229, 6.03, 11.722], [9.596, 12.854, 1.905], [12.024, 0.374, 7.928], [9.979, 4.029, 7.73], [6.259, 3.978, 3.874], [11.5, 6.086, 11.24], [10.854, 5.302, 2.732]], "Se": [[0.887, 4.813, 11.737], [4.321, 13.842, 10.154], [2.9, 10.766, 1.385], [8.761, 13.33, 8.838], [14.015, 2.092, 2.784], [2.118, 7.716, 6.008], [9.266, 7.904, 3.437], [2.307, 13.609, 4.232], [6.278, 8.679, 6.264], [12.76, 9.7, 5.211], [0.674, 7.308, 9.208], [1.647, 3.644, 5.881], [5.155, 6.469, 9.991], [7.474, 3.217, 8.435], [11.038, 2.624, 9.669], [1.1, 0.319, 8.075], [2.383, 8.498, 12.381], [3.69, 11.721, 6.96], [12.885, 13.273, 5.09], [8.776, 9.248, 0.341], [6.029, 10.348, 9.667], [10.173, 1.183, 1.129], [3.462, 3.347, 2.871], [0.217, 11.387, 13.094], [6.574, 10.399, 2.73], [12.33, 3.022, 6.234], [9.166, 13.643, 12.337], [9.677, 12.53, 4.542], [4.986, 5.144, 6.456], [4.559, 4.785, 13.676], [8.167, 1.642, 4.78], [1.88, 0.2, 0.13], [9.357, 9.975, 7.5], [12.165, 8.206, 13.229], [7.328, 2.585, 12.254], [11.111, 6.417, 8.584], [3.284, 3.498, 9.495], [11.61, 11.228, 1.688], [12.821, 4.869, 0.502], [4.681, 1.392, 6.3], [8.764, 6.033, 11.889], [8.043, 4.548, 1.33], [1.414, 10.831, 9.487], [6.156, 11.622, 13.08], [12.149, 12.51, 10.328], [13.804, 6.453, 3.56], [9.665, 9.743, 10.704], [5.485, 6.84, 2.841], [9.133, 4.792, 5.364], [12.68, 1.691, 12.343], [5.799, 14.075, 1.766]]}}, "structure_relaxed_by_dft": {"cubic_cell_side_angstrom": 14.131, "positions_angstrom": {"Ge": [[13.177, 6.437, 7.487], [11.607, 3.802, 12.469], [9.903, 6.943, 5.263], [7.29, 8.167, 10.703], [13.991, 4.095, 7.654], [1.993, 0.682, 10.403], [6.526, 6.375, 0.587], [12.398, 0.156, 14.071], [0.785, 3.103, 9.928], [7.099, 10.381, 7.651], [3.885, 8.816, 0.524], [14.015, 10.048, 2.905], [8.458, 2.83, 3.694], [0.435, 12.754, 10.891], [1.057, 12.142, 7.276], [0.029, 9.302, 12.167], [0.33, 12.583, 3.34], [7.786, 11.616, 0.941], [3.276, 7.065, 2.29], [3.53, 3.241, 7.125], [1.582, 8.303, 3.799], [5.832, 12.543, 3.687], [9.082, 3.836, 13.232], [6.961, 12.781, 7.431], [2.862, 5.718, 4.942], [0.517, 3.451, 14.005], [3.621, 11.5, 4.424], [11.342, 12.568, 12.605], [12.481, 7.245, 5.242], [12.154, 1.791, 3.645], [4.746, 13.669, 7.937], [10.714, 10.142, 13.017], [2.943, 11.974, 13.324], [2.591, 4.896, 1.169], [8.452, 7.556, 7.306], [0.213, 14.104, 1.409], [13.37, 9.523, 9.704], [7.62, 13.354, 5.2]], "In": [[6.408, 8.851, 13.191], [8.579, 1.527, 10.215], [3.592, 0.786, 2.212], [3.905, 8.636, 8.219], [8.028, 11.721, 11.156], [10.442, 9.976, 3.567], [6.964, 4.647, 10.603], [3.232, 6.073, 11.823], [9.775, 13.049, 2.067], [11.86, 0.275, 7.699], [10.11, 3.899, 7.785], [5.962, 4.034, 3.83], [12.05, 6.388, 11.186], [11.173, 4.801, 2.784]], "Se": [[0.883, 4.939, 11.694], [4.396, 13.898, 10.204], [2.941, 10.873, 1.406], [8.678, 13.28, 8.998], [0.159, 2.15, 2.41], [2.043, 7.721, 6.11], [9.493, 7.643, 3.01], [2.379, 13.67, 4.238], [6.142, 8.772, 6.26], [12.641, 9.703, 5.13], [0.397, 7.395, 9.208], [1.504, 3.645, 5.868], [5.174, 6.528, 10.132], [7.48, 3.273, 8.465], [10.995, 2.342, 9.751], [1.043, 0.347, 8.121], [2.437, 8.551, 12.578], [3.613, 11.721, 7.014], [12.854, 13.758, 4.669], [8.929, 9.491, 0.389], [6.075, 10.264, 9.885], [10.729, 1.23, 1.334], [3.48, 3.326, 2.886], [0.385, 11.551, 13.112], [6.729, 10.507, 2.781], [12.266, 3.009, 6.377], [9.253, 13.702, 12.511], [9.733, 12.348, 4.655], [4.922, 5.004, 6.326], [4.57, 4.885, 13.794], [8.453, 1.372, 5.715], [2.219, 0.236, 0.009], [9.385, 9.847, 7.541], [12.389, 8.499, 13.638], [7.156, 2.505, 12.261], [10.916, 6.365, 8.471], [3.203, 3.528, 9.41], [11.708, 11.335, 1.678], [12.686, 4.914, 0.315], [4.643, 1.307, 6.325], [8.912, 5.869, 11.877], [8.207, 4.678, 1.224], [1.358, 10.933, 9.512], [6.226, 11.691, 13.223], [12.199, 12.63, 10.359], [13.94, 6.507, 3.477], [9.765, 9.703, 10.872], [5.648, 6.715, 2.931], [8.87, 4.734, 5.43], [13.104, 1.711, 12.404], [6.076, 0.133, 2.028]]}}, "run_times": ["melt and quench on a learned NEP in LAMMPS, and an anneal on PET-MAD-S 1.6, 6 runs (97 to 103 atoms): 1,048 to 1,542 s each on 4 vCPUs (AMD EPYC).", "r²SCAN+rVV10 relaxation in VASP, 6 runs (97 to 103 atoms): 538 to 1,929 s each on 16 vCPUs (AMD EPYC, Intel Xeon).", "r²SCAN response to a field in VASP, 4 runs (97 to 103 atoms): 2,434 to 5,641 s each on 16 vCPUs (AMD EPYC, Intel Xeon).", "r²SCAN+rVV10 force constants in VASP, 4 runs (97 to 103 atoms): 395 to 667 s each on 16 vCPUs (AMD EPYC, Intel Xeon).", "r²SCAN+rVV10 elastic constants in VASP, 6 runs (97 to 103 atoms): 737 to 1,626 s each on 16 vCPUs (AMD EPYC, Intel Xeon).", "HSE06 levels in VASP, 4 runs (97 to 103 atoms): 147 to 542 s each on 16 vCPUs (AMD EPYC, Intel Xeon).", "r²SCAN optical spectrum in VASP, 4 runs (97 to 103 atoms): 373 to 606 s each on 16 vCPUs (AMD EPYC, Intel Xeon)."]}